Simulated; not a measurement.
{"formula": "SrZnC", "space_group": "C2/m", "property": "orbital make-up of the electronic states", "method": {"name": "r²SCAN, with Löwdin's projections of the states", "program": "our DFT code", "known_error": "In our tests on 61 crystals, our DFT code and VASP agreed within 0.05 eV on a centre and 1 point on a share nine times in ten, but another choice of orbitals often changes a share by 10 to 60% of itself, and typically moves a centre by 0.1 eV, or by 0.3 for an early metal's d and 0.7 for a metal's p."}, "notes": ["Our DFT code projects the states on free atoms' orbitals, made orthogonal by Löwdin's method, and our own script averages over energy, so counts and shares are approximate.", "A shell's centre is the mean energy of the middle 80% of its filled states, over all its element's atoms, and its marks are the means around their 10% and 90% points. Its count includes its share of the bonds, so a formally empty shell has one too.", "In our tests against measurement (in arXiv:1505.05245 and arXiv:2007.11150), r²SCAN put the d states of Zn and Cd 1.6 to 3.2 eV too high.", "Energies are from the Fermi level, and states are counted down to −17 eV. A shell may have gaps between its marks, so its centre is a mean and needn't be a level. Weight in a distant band can pull a mark far out, and the centre too.", "Densities of states are of both spins, and are converged to about 5%, except beside narrow peaks and in dips. Those at the Fermi level are averaged over about 0.1 eV, so beside a steep edge they take in its tail.", "The empty d shell of Sr is projected on for the shares, and not for the counts.", "The d shell of Sr is wide enough to take in part of the neighbours' states, so its weight at the Fermi level can be too high."], "caution": "Some of these results are doubtful; see the notes after them.", "structure": {"cell": {"a": 7.617, "b": 4.131, "c": 8.678, "beta": 102.49}, "sites": [["Sr", "4i", 0.0767, 0, 0.2918], ["Zn", "4i", 0.3364, 0, 0.9981], ["C", "4i", 0.4209, 0, 0.4589]], "relaxed_in": "r²SCAN", "starting_structure": "a calculated one from the Alexandria database"}, "values": {"filled_shells": {"Zn 3d": {"electrons_per_atom": 10.0, "centre_eV": -7.37, "lower_mark_eV": -7.8, "upper_mark_eV": -6.9}, "C 2p": {"electrons_per_atom": 3.3, "centre_eV": -4.29, "lower_mark_eV": -8.9, "upper_mark_eV": -2.8}}, "states_at_the_fermi_level_per_eV_per_atom": 0.4, "mean_states_per_eV_per_atom_in_ranges_from_the_fermi_level": {"−1.5 to 0 eV": 0.29, "−0.3 to 0 eV": 0.38, "0 to 0.3 eV": 0.43, "0 to 1.5 eV": 0.4}, "shares_at_the_fermi_level_percent": {"Sr 4d": 49, "C 2p": 7, "Zn 3d": 1, "the rest": 44}, "states_at_the_fermi_level_per_eV_per_atom_of_its_element": {"Sr 4d": 0.59, "Zn 3d": 0.008, "C 2p": 0.082}}, "ground_state": {"method": "r²SCAN", "program": "our DFT code", "energy_above_hull_meV_per_atom": 55, "magnetic_order": "none"}, "notes_on_the_results": {"notes": ["Within 1.5 eV of the Fermi level the density of states, per eV and atom and averaged over about 0.1 eV, is highest (0.46) at +0.35 eV. Within 1.5 eV of the Fermi level it is lowest (0.096) at the lower end of that range.", "The rest of the states lies in shells that aren't named, such as most elements' outer s, or in no orbital, as between the atoms. At the Fermi level it is so large that the named shells are a poor description. Most metals' empty p shells aren't projected on, so their neighbours' counts and shares take in part of that weight.", "The remaining notes are on the crystal's structure and ground state.", "The crystal's relaxation began in space group P-1 with 6 atoms in the primitive cell, and ended within 0.03 Å of the higher symmetry of space group C2/m."]}, "run_times": {"this_property": ["Our DFT code, r²SCAN single point with density of states, 2 runs (6 atoms, 500 k-points, 2,592-point k-mesh for the density of states): 29 to 40 s each on 16 vCPUs (AMD EPYC).", "Of these, the runs added for the analysis of the shells (methods run: r²SCAN) used 7.7 vCPU-minutes.", "Of these, the runs added for the analysis of the Fermi level (methods run: r²SCAN) used 11 vCPU-minutes.", "A calculation may also rest on runs that weren't added for it."]}}